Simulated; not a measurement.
{"formula": "LiZnAcF6", "space_group": "P312", "property": "refractive index and optical absorption", "method": {"name": "r²SCAN by independent particles, moved to HSE06's gap, without excitons, local fields, phonons or spin–orbit coupling", "program": "dft", "known_error": "In our tests on 54 crystals with direct gaps over 1.2 eV, it missed the refractive index measured below the gap by 3% on average, while Abbe numbers were about a quarter too high, and absorption near the edge was often only half the measured."}, "notes": ["The onsets rest on HSE06's gap, which is too narrow in such halides, and leave out excitons, which lower a real edge and so take back part of that error. In our tests on five, that gap lay from 1.5 eV under the measured edge of absorption to 0.3 above it.", "The remaining notes are on the crystal's structure and ground state.", "The gap of a halide in r²SCAN is typically 25 to 35% too narrow, by our tests."], "caution": "Some of these results are doubtful; see the notes after them.", "values": {"refractive_index_at_long_wavelengths": 1.48, "electronic_permittivity": 2.2, "refractive_index_at_589_nm": 1.49, "refractive_index_at_589_nm_by_polarisation": {"across c": 1.49, "along c": 1.5}, "birefringence_at_long_wavelengths": 0.007, "birefringence_at_589_nm": 0.007, "abbe_number": 100, "onset_of_direct_absorption_at_1_per_μm_eV": 8.92, "onset_above_band_gap_eV": 1.18, "onset_of_direct_absorption_at_10_per_μm_eV": 9.44, "direct_absorption_at_589_nm_per_μm": 0, "efficiency_of_an_ideal_solar_cell_0.5_μm_thick_by_direct_absorption_percent": 0.0}, "structure": {"cell": {"a": 5.234, "c": 5.287}, "sites": [["Li", "1a", 0, 0, 0], ["Zn", "1c", "1/3", "2/3", 0], ["Ac", "1f", "2/3", "1/3", 0.5], ["F", "6l", 0.0367, 0.3334, 0.2185]], "relaxed_in": "r²SCAN", "starting_structure": "a calculated one from the Alexandria database"}, "ground_state": {"method": "r²SCAN", "program": "dft", "energy_above_hull_meV_per_atom": 74, "magnetic_order": "none"}, "notes_on_the_results": {"notes": ["Every transition is moved up by 1.67 eV, which makes the least direct gap 7.76 eV, as in HSE06. The band gap in HSE06 is 7.74 eV, and without phonons nothing is absorbed between the two.", "The transition across r²SCAN's least direct gap, at Γ, is forbidden or nearly so: its Kane energy 2|p|²/m is under 0.01 eV. The first transition at that point whose mean Kane energy is 1 eV or more lies 1.18 eV higher.", "Direct absorption that is under 1 per μm, but can still matter in a thick piece, begins at the least direct gap of 7.76 eV.", "Up to 15 eV, the mean ε₂, smoothed by 0.1 eV, has peaks of 2.3 at 11.4 eV and 2.7 at 13.5 eV.", "Spin–orbit coupling, which is left out, narrows the least direct gap by 0.10 eV, and may move the onsets by as much."]}, "run_times": {"this_property": ["HSE06 single point with band energies (9 atoms, 4×4×4 k-mesh, bands at 2 k-points): 26 s on 16 vCPUs (Intel Xeon).", "r²SCAN single point with independent-particle optics, 2 runs (9 atoms, 150 k-points): 28 s (1 k-point for the optics, 32 empty bands) and 19 min (42 empty bands, k·p interpolation between the k-points) on 4 vCPUs (Intel Xeon).", "Together these used 83 vCPU-minutes."]}}